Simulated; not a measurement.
{"formula": "TiTa14Ru", "space_group": "Cmmm", "property": "plasma frequency and Fermi velocity", "method": {"name": "r²SCAN", "program": "The DFT code and BoltzTraP2 26.3.1", "known_error": "In our tests on 28 metals, its plasma frequencies missed the measured ones by 13% in the median and were mostly too high, most of all in the magnets Fe and FeSn, at 1.7 and 2.6 times the measured."}, "notes": ["BoltzTraP2 interpolated the bands from 6636 irreducible k-points. The sums over the Fermi surface are at 300 K, without spin–orbit coupling. The plasma frequency is Drude's, unscreened. All electrons are taken to have one mean free path λ, which isn't calculated. Correlations that make electrons heavier are left out.", "These are the figures of the magnetic order that is given, and can change much with that order.", "The remaining notes are on the crystal's structure and ground state.", "r²SCAN can give a metal moments that are too large, or that the real one lacks, and can choose the wrong order."], "caution": "The crystal's structure or ground state is in some doubt; see the notes after the results.", "structure": {"cell": {"a": 6.58, "b": 9.281, "c": 9.237}, "sites": [["Ti", "2a", 0, 0, 0], ["Ta", "2c", 0.5, 0, 0.5], ["Ta", "2d", 0, 0, 0.5], ["Ta", "4e", 0.25, 0.25, 0], ["Ta", "4f", 0.25, 0.25, 0.5], ["Ta", "8n", 0, 0.2448, 0.2486], ["Ta", "8o", 0.2559, 0, 0.2425], ["Ru", "2b", 0.5, 0, 0]], "relaxed_in": "r²SCAN", "starting_structure": "a calculated one from the Alexandria database"}, "values": {"plasma_frequency_eV": 5.44, "rms_fermi_velocity_1e5_m_per_s": 4.29, "resistivity_times_mean_free_path_1e-16_ohm_m2": 7.75, "lowest_plasma_frequency_eV": 4.65, "highest_plasma_frequency_eV": 6.57, "resistivity_times_mean_free_path_along_best_axis_1e-16_ohm_m2": 5.4, "resistivity_times_mean_free_path_along_worst_axis_1e-16_ohm_m2": 10.5, "spin_polarisation_of_current_percent": 2}, "ground_state": {"method": "r²SCAN", "program": "dft", "energy_above_hull_meV_per_atom": 49, "magnetic_order": "ferromagnetic", "kind_of_order_is_decided_in_this_method": false}, "notes_on_the_results": {"notes": ["The plasma frequency is 6.57 eV along a, 4.88 along b and 4.65 along c, with a root mean square of 5.44.", "The resistivity times λ is 5.40 × 10⁻¹⁶ Ω m² along a, 9.33 along b and 10.5 along c, with a harmonic mean of 7.75.", "The mean plasma frequency is 3.88 eV for the majority spin and 3.81 eV for the minority spin, which add in squares. In these sums the two spins have 0.55 and 0.54 states per eV and atom, with root-mean-square velocities of 4.31 and 4.27 × 10⁵ m/s. With one relaxation time, the current's spin polarisation is 2%, in favour of the majority spin.", "The remaining notes are on the crystal's structure and ground state.", "The magnetic order is undecided, since the lowest states are too close to rank with confidence."]}, "run_times": {"this_property": ["r²SCAN single point with band energies, 31 runs (16 atoms, 800 k-points, spin-polarised): from 57 s (bands at 140 k-points) to 4.4 min (bands at 443 k-points) on 16 vCPUs, summing to 57 min.", "BoltzTraP2, band interpolation and Boltzmann transport, 5 runs (16 atoms, 34 bands): from 9 s (55 irreducible k-points) to 43 s (2,316 irreducible k-points) on 4 vCPUs (AMD EPYC), summing to 91 s.", "BoltzTraP2, band interpolation and Boltzmann transport (16 atoms, 34 bands, 6,636 irreducible k-points): 3.3 min on 32 vCPUs (AMD EPYC).", "Together these used 17 vCPU-hours."]}}